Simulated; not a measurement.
{"title": "Diffusion of Au through TiC, by C vacancies", "series": ["Au in conducting carbides, on a non-metal's site", "Guests in TiC, on the C site"], "method": "Plane-wave PAW DFT in our DFT code, in a neutral periodic cell of the ideal crystal, of fixed size, at 0 K, with no zero-point energy or spin–orbit coupling. The learned potential PET-OMat-S 1.0 proposed starting structures, and gives none of the values. r²SCAN relaxed them with quicker settings: a 2×2×2 k-mesh, a smearing of 0.2 eV, coarser grids, larger cores for a host's late metals, and plane waves that fade out around 390 eV. r²SCAN's energies are single points at those structures, on a 6×6×6 mesh (interpolated from a coarser one) with that cutoff at 450 eV and a search for lower electronic and magnetic states, and are extrapolated from a smearing of 0.1 eV to none. PBEsol, RPBE and optB86b-vdW gave single points on the coarse mesh, with spin only where r²SCAN has moments and with those structures stretched to each one's own lattice, and take r²SCAN's correction for the mesh.", "search": "The potential found 11 forms and tried 111 paths between them. r²SCAN then made 12 relaxations, screened the saddles that could matter by single points, and made 5 climbing-image elastic bands, from bent starts. No saddle's vibrations were calculated. The search allows one vacancy, within 5.6 Å of the guest, and at most one host atom on a wrong site, so it leaves out clusters of vacancies. This is diffusion through the perfect lattice, while in a real film grain boundaries are often much faster.", "definitions": "The migration barrier is the highest saddle of the lowest path found on which the guest can travel without end, over the defect's lowest form. The pair has to travel as a whole, so the vacancy must also get round the guest, or leave it and come back. A binding energy is positive where the two attract. The activation energies are the highest saddle over the lone guest on its site, with and without the cost of making the vacancy, and hold at low temperature while few guests are paired. But where a vacancy costs less than the binding energy, most guests on these sites are paired in equilibrium, so the one with equilibrium vacancies counts from the pair, and equals the migration barrier. Clusters aren't allowed for. A guest that prefers another sort of site has to pay that difference too. A removed host atom goes to a reservoir at either of two limits. Each is where the host meets that pure element (hexagonal close-packed Ti; diamond) or, if that comes first, where the other element's vacancies cost nothing. Each method has its own limits, which are named as in r²SCAN. These are outer bounds, which ignore antisites, the host's other compounds and any that the guest would form. A relaxation volume is by how much the defect would swell a free crystal, and directions are on the conventional cell's three axes.", "known_errors": "Against measurements, the main method's activation energies with equilibrium vacancies, taken at a pure element's chemical potential or midway between the two and not at these records' narrower limits, were 51% off on average (2.25 eV, and at worst 101% too high, for Mo in MoSi₂) for 10 cases in TiC, ZrC, NbC, NiAl, MoSi₂, TiSi₂, CoSi₂ and TiN, and 9 were too high. That misses our mark for the values. The other functionals erred alike. The cell's size and the search's limits explain a part. The rest, which wasn't tested, is probably that real samples are off stoichiometry, and diffuse by clusters of defects or along boundaries. So diffusion in a real film may be many decades faster. The barrier wasn't checked apart from the other terms. In tests, a final mesh 1.6 times as dense moved 9 barriers by 0.01 eV on average (0.4% of their size, and 0.03 eV at most), and 21 vacancies' formation energies by 0.03 eV on average (1.4% of their size, and 0.13 eV at most). Cells of twice the size moved 14 barriers by 0.09 eV on average (3.0% of their size, and 0.39 eV at most), and 12 vacancies' formation energies by 0.07 eV on average (2.3% of their size, and 0.29 eV at most). VASP in our DFT code's place moved 7 barriers by 0.01 eV on average (0.3% of their size, and 0.02 eV at most), and 4 vacancies' formation energies by 0.01 eV on average (0.3% of their size, and 0.02 eV at most). The search can miss a lower path or form. Of 53 routes that a test searched again, twice as hard and with other potentials, 4 ended with a saddle or a resting form over 0.1 eV lower, and 2 with one that much higher, by up to 23% of the barrier. Binding energies are less sure in proportion. The denser mesh moved 7 of them by 0.03 eV on average (9% of their size, and 0.06 eV at most), and the larger cells moved 10 by 0.04 eV (10%, and 0.14 eV at most).", "host": {"name": "TiC", "structure": "rock salt", "space_group": "Fm-3m (225)", "r²SCAN lattice constants, Å": [4.328, 4.328, 4.328], "r²SCAN bulk modulus, GPa": 263, "supercell": "128 sites, at least 12.24 Å from their images", "formation energy, eV per atom": {"r²SCAN": -1.04, "PBEsol": -0.93, "RPBE": -0.88, "optB86b-vdW": -0.97}, "r²SCAN mean Bader charges, e": {"Ti": 1.79, "C": -1.79}, "r²SCAN chemical potentials, in eV from the pure elements'": {"Ti-rich (where C vacancies cost nothing)": {"Ti": -1.29, "C": -0.8}, "C-rich": {"Ti": -2.09, "C": 0.0}}}, "values": {"migration barrier, eV": {"r²SCAN": 3.2, "PBEsol": 3.03, "RPBE": 2.87, "optB86b-vdW": 3.12}, "vacancy's formation energy, eV": {"against pure C": {"r²SCAN": 0.8, "PBEsol": 0.67, "RPBE": 0.5, "optB86b-vdW": 0.86}, "Ti-rich (where C vacancies cost nothing)": {"r²SCAN": 0.0, "PBEsol": 0.0, "RPBE": 0.0, "optB86b-vdW": 0.0}, "C-rich": {"r²SCAN": 0.8, "PBEsol": 0.67, "RPBE": 0.5, "optB86b-vdW": 0.86}}, "activation energy with equilibrium vacancies, eV": {"Ti-rich (where C vacancies cost nothing)": {"r²SCAN": 3.2, "PBEsol": 3.03, "RPBE": 2.87, "optB86b-vdW": 3.12}, "C-rich": {"r²SCAN": 3.88, "PBEsol": 3.59, "RPBE": 3.26, "optB86b-vdW": 3.87}}, "binding energy of the lowest pair, eV": {"r²SCAN": 0.12, "PBEsol": 0.11, "RPBE": 0.11, "optB86b-vdW": 0.11}, "activation energy at a fixed concentration of vacancies, eV": {"r²SCAN": 3.09, "PBEsol": 2.92, "RPBE": 2.76, "optB86b-vdW": 3.01}, "r²SCAN binding energy of a pair 5.3 Å apart, eV": 0.12, "the path's highest hop that moves the guest": {"in which": "the guest moves 2.77 Å", "its top over the lowest pair, eV": {"r²SCAN": 1.71, "PBEsol": 1.63, "RPBE": 1.55, "optB86b-vdW": 1.73}}, "directions": "That barrier is for travel in all three dimensions.", "agreement": "r²SCAN, PBEsol, RPBE and optB86b-vdW put the migration barrier from 2.87 to 3.20 eV, a spread of 10% of r²SCAN's value."}, "rates": {"about": "Each is log₁₀ of a rate in s⁻¹, as ν exp(−E/kT) with that functional's energy. ν is 20 THz, the frequency in a sine-shaped well of the limiting hop's r²SCAN height, length and mass. That leaves out the entropy and the number of equivalent hops, which can add two or more decades, and an error of 0.1 eV is 0.75 decades at 400 °C.", "one pair's passages over the highest saddle": {"100 °C": {"r²SCAN": -29.9, "PBEsol": -27.6, "RPBE": -25.5, "optB86b-vdW": -28.8}, "400 °C": {"r²SCAN": -10.7, "PBEsol": -9.4, "RPBE": -8.2, "optB86b-vdW": -10.0}, "800 °C": {"r²SCAN": -1.7, "PBEsol": -0.9, "RPBE": -0.2, "optB86b-vdW": -1.3}}}, "the lowest form, in r²SCAN": {"form": "The guest is on a site of C, 0.03 Å from its centre. Empty site: C (5.3 Å from the guest).", "guest's nearest atoms' distances, Å": {"Ti": [2.43, 2.44, 2.44, 2.44, 2.44, 2.45], "C": [3.05, 3.05, 3.06, 3.06, 3.06, 3.07, 3.07, 3.08, 3.09, 3.09, 3.09, 3.09]}, "guest's moment, μB": 0.0, "relaxation volume, Å³": 18.3, "atoms around the guest (x y z from it, Å)": "Ti 0.01 0.01 2.43; Ti -0.02 2.44 -0.05; Ti 2.44 -0.02 -0.05; Ti -0.01 -2.44 -0.03; Ti -2.44 -0.01 -0.03; Ti -0.01 -0.01 -2.45; C -2.18 -0.01 2.14; C -0.01 -2.18 2.14; C 2.16 2.16 -0.01; C 0.01 2.16 2.16; C 2.16 0.01 2.16; C -2.18 2.17 -0.03; C 2.17 -2.18 -0.03; C -2.18 -2.18 -0.03; C -0.01 2.17 -2.20; C 2.17 -0.01 -2.20; C -2.18 -0.01 -2.20; C -0.01 -2.18 -2.20"}, "the highest saddle, in r²SCAN": {"on a hop in which": "an atom of C moves 1.76 Å", "that atom's nearest atoms' distances, Å": {"C": [1.88], "Ti": [1.98, 2.03, 2.18], "Au": [2.27]}, "guest's nearest atoms' distances, Å": {"C": [2.27, 2.81], "Ti": [2.4, 2.41, 2.45, 2.46, 2.46, 2.47]}, "guest's Bader charge, e": -0.78, "guest's Bader volume, Å³": 17.9, "guest's moment, μB": 0.0, "relaxation volume, Å³": 22.7, "atoms around the guest (x y z from it, Å)": "C 0.61 -1.67 1.42; Ti -0.09 0.15 2.40; Ti 2.41 0.10 -0.15; Ti -0.17 -2.43 -0.29; Ti -2.45 0.08 -0.08; Ti -0.03 2.46 -0.08; Ti -0.04 0.08 -2.47; C 1.93 -2.04 0.14; C -2.17 0.05 2.11; C -0.01 2.21 2.11; C -2.23 -2.11 -0.08; C 2.15 0.07 -2.21; C 2.14 2.22 -0.05; C -0.05 -2.11 -2.30; C -2.21 2.24 -0.07; C -2.21 0.07 -2.25; C -0.03 2.25 -2.25"}, "path": {"about": "Energies here are r²SCAN's with the quicker settings, over form A, which is the lowest with the final ones. These hops can be repeated without end, and each round advances the guest by 1.53 Å along [1 -1 0] on average.", "forms": {"A": {"energy, eV": 0.0, "form": "The guest is on a site of C, 0.03 Å from its centre. Empty site: C (5.3 Å from the guest)."}, "B": {"energy, eV": 0.15, "form": "The guest is on a site of C, 0.15 Å from its centre. Empty site: C (2.9 Å from the guest)."}, "C": {"energy, eV": 2.82, "form": "The guest is on a site of C, 0.05 Å from its centre. Empty or shared sites: C (3.1 Å from the guest), C (3.1 Å from the guest). An atom of C (2.1 Å from the guest) lies off the sites, 1.47 Å from an atom of C."}}, "hops": [{"from": "B", "to": "C", "in which": "an atom of C moves 1.76 Å", "top, eV": 3.24}, {"from": "C", "to": "B", "in which": "an atom of C moves 1.76 Å", "top, eV": 3.24}, {"from": "B", "to": "B", "in which": "the guest moves 2.77 Å", "top, eV": 1.72}]}, "run_times": ["r²SCAN relaxation of the perfect supercell, in our DFT code (128 atoms): 61 s on 16 vCPUs (AMD EPYC).", "r²SCAN single points at the full cutoff, on the fine mesh with a search for lower electronic states, and on the coarse mesh, in our DFT code, 7 runs (127 to 128 atoms): 257 to 446 s each on 32 vCPUs (AMD EPYC, Intel Xeon).", "single points in PBEsol, RPBE, optB86b-vdW, in our DFT code, 4 runs (127 to 128 atoms): 93 to 596 s each on 8 vCPUs (AMD EPYC, Intel Xeon).", "relaxations of a reference crystal or molecule in each functional, in our DFT code, 8 runs (1 to 8 atoms): 5 to 14 s each on 8 vCPUs (AMD EPYC, Intel Xeon).", "a search for forms and paths with the learned potential PET-OMat-S 1.0, which only proposes structures (127 atoms): 1,496 s on 8 vCPUs (AMD EPYC).", "a stretch of the search for the lowest path, which is many r²SCAN relaxations and elastic bands, in our DFT code (127 atoms): 2,287 s on 16 vCPUs (Intel Xeon).", "a search for single sites' forms with the learned potential PET-OMat-S 1.0, which only proposes structures, 2 runs (127 to 128 atoms): 66 to 354 s each on 4 vCPUs (AMD EPYC, Intel Xeon).", "r²SCAN relaxations of one site, in our DFT code, 2 runs (127 to 128 atoms): 51 to 83 s each on 8 vCPUs (AMD EPYC)."]}